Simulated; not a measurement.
{"formula": "CaMg2Cl6·12H2O", "space_group": "R-3", "property": "band gap", "method": {"name": "HSE06, without phonons or spin–orbit coupling, but for the values that name the coupling", "program": "dft", "known_error": "In our tests on crystals of molecules or rare-gas atoms, HSE06's gap was 2 to 4.6 eV narrower than our G₀W₀'s and 3.8 narrower than one measured band gap, though 0.3 above one edge of absorption."}, "values": {"band_gap_eV": 6.78, "gap_type": "direct", "valence_top_at": "Γ", "conduction_bottom_at": "Γ", "least_direct_gap_eV": 6.78, "band_gap_with_spin_orbit_eV": 6.76}, "structure": {"cell": {"a": 9.974, "c": 17.177}, "sites": [["Ca", "3a", 0, 0, 0], ["Mg", "6c", 0, 0, 0.324], ["O", "18f", 0.0659, 0.1937, 0.3902], ["O", "18f", 0.0747, 0.1915, 0.7457], ["H", "18f", 0.0033, 0.7785, 0.5843], ["H", "18f", 0.0326, 0.1843, 0.7979], ["H", "18f", 0.0482, 0.5574, 0.4111], ["H", "18f", 0.0902, 0.8297, 0.4084], ["Cl", "18f", 0.0735, 0.8232, 0.0939]], "relaxed_in": "r²SCAN+rVV10", "starting_structure": "a measured one from the Crystallography Open Database"}, "ground_state": {"method": "r²SCAN+rVV10", "program": "dft", "energy_above_hull_meV_per_atom": 5, "band_gap_eV": 5.88, "magnetic_order": "none"}, "notes_on_the_results": {"notes": ["The gap with spin–orbit coupling is HSE06's, less the 0.02 eV that the coupling takes from the gap in r²SCAN on this structure."]}, "run_times": {"this_property": ["HSE06 single point with band energies (45 atoms, 3×3×3 k-mesh, bands at 3 k-points): 42 s on 16 vCPUs (AMD EPYC).", "r²SCAN single point (45 atoms, 3×3×3 k-mesh): 11 s on 4 vCPUs (AMD EPYC).", "r²SCAN single point (45 atoms, 80 k-points): 9 s on 16 vCPUs (AMD EPYC).", "r²SCAN single point with band energies, 2 runs (45 atoms, 3×3×3 k-mesh): 7 s (bands at 18 k-points) and 11 s (bands at 43 k-points) on 16 vCPUs (AMD EPYC).", "r²SCAN+SOC single point with band energies (45 atoms, 3×3×3 k-mesh, with a search for the band edges over many further k-points): 15 s on 16 vCPUs (AMD EPYC).", "Together these used 23 vCPU-minutes.", "Of these, the runs added for a study of the band edges with spin–orbit coupling (methods run: r²SCAN, r²SCAN+SOC) used 12 vCPU-minutes.", "A calculation may also rest on runs that weren't added for it."]}}